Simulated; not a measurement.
{"material": "ZnO with Na on 8.33% of the cation sites and Sc on 8.33% of the cation sites, stress-free", "series": ["ZnO with 4 Na on cation sites and 4 X on cation sites, in a cell of 48 formula units, stress-free: the element X changes", "ZnO with n Na on cation sites and n Sc on cation sites, in a cell of 48 formula units, stress-free: the number n changes"], "method": "Plane-wave PAW DFT in our DFT code, with static nuclei, in a neutral periodic cell of 48 formula units, Zn40Na4Sc4O48. Structures were searched with the learned potential PET-MAD, which also proposed the steps, and relaxed on r²SCAN+rVV10's forces at the k-point (¼, ¼, ¼). Values in r²SCAN, PBEsol and LDA are each relaxed again in that functional, on its own lattice, and HSE06's are single points on the r²SCAN+rVV10 structures. Energies, gaps and charges are taken on four k-points that include Γ, after a search for lower electronic states, which also tries spin in the main method, and in the others if the gap is narrow. A gap is between the last filled and the first empty level there, a defect's included. The smooth cutoff is centred at 570 eV, or 510 eV in HSE06. The cell's size and c/a are free, and it keeps its hexagonal shape. The cations are in one fixed quasi-random arrangement. Coordinations are Hoppe's effective ones, with their weighted bond lengths. The dopants' and vacancies' sites aren't searched again in the reversed state, so it can differ in energy. Uniform reversal is a climbing elastic band on which the columns of atoms along c are held in step. The atoms are otherwise free. A barrier is its top over the starting state. That top wasn't tested for a second unstable direction, so a lower way may lie beside it. The polarisation is half the charge that a reversal moves along c, by Berry phases. Those phases, and the images' and the reversed state's energies, are at (¼, ¼, ¼). The steepest slope is the field along c at which the band's own path would run downhill throughout. Nothing is relaxed in a field, so it only estimates the intrinsic coercive field. Real films switch by nuclei and moving walls, at lower fields. The free path holds no atoms, and its barrier depends on the cell's size. It was searched with PET-MAD, on which its way between the saddles rests. The other methods have only the saddle that is highest in the main one.", "known_errors": ["The checks against measurements give mean differences, for r²SCAN+rVV10 unless another method is named. Our marks were set beforehand. A value's is in brackets, and changes between compositions or stresses have to be within 50% of their size, with 80% going the right way.", "The polarisation, against the remanent one of AlScN, AlBN, AlYN, AlGdN, GaScN and ZnMgO films: 7% off on 15 values (mark 10%); the changes are 37% off; 6 of 6 go the right way. This met our marks.", "The steepest slope of a uniform reversal's energy against its polarisation, in stress-free cells, against alloy films' coercive fields: 4.0 times as large on 9 values (mark 50%). This missed our marks. In clamped AlScN it's 6 times. Films switch by nuclei and moving walls.", "That slope's relative changes, against those of coercive fields: the changes are 39% off; 12 of 14 go the right way. This met our marks.", "Barriers have no measured values. Other dopants weren't checked, nor the effects of vacancies.", "VASP's r²SCAN+rVV10 differs by 1% on 6 barriers (of 228 meV per formula unit on average).", "In undoped crystals, on 24 barriers (of 409 meV per formula unit on average), the differences from the RPA are 3% for r²SCAN+rVV10, 4% for r²SCAN, 8% for PBEsol, 4% for LDA and 2% for HSE06.", "The free path is searched twice, the second time harder, and the lower sound one is kept. ", "Our DFT code warns that the Berry phases' mesh is coarse, but 2×2×4 k-points changed 7 polarisations by 0.2% at most.", "Another quasi-random arrangement of the dopants changed 12 uniform barriers by 4% on average, and 19 meV per formula unit at most."], "starting_state": {"r²SCAN+rVV10": {"a_A": 3.285, "c_A": 5.177, "c_over_a": 1.576, "mean_u": 0.3881, "least_and_most_buckling_of_a_column_A": [0.32, 0.65], "volume_per_cation_site_A3": 24.19, "by_element": {"Zn": {"coordination": 3.9, "bond_A": 1.967, "bader_charge_e": 1.28}, "Na": {"coordination": 3.9, "bond_A": 2.209, "bader_charge_e": 0.86}, "Sc": {"coordination": 4.1, "bond_A": 2.003, "bader_charge_e": 2.03}, "O": {"coordination": 3.8, "bond_A": 1.979, "bader_charge_e": -1.31}}}, "gap_eV": {"r²SCAN+rVV10": 1.37, "HSE06": 2.65}}, "uniform_reversal": {"by the layered hexagonal structure": {"motion": "Each buckled layer flattens, and buckles the other way.", "barrier_meV_per_formula_unit": {"r²SCAN+rVV10": 48.7, "r²SCAN": 59.8, "PBEsol": 64.1, "LDA": 60.2, "HSE06": 71.0}, "polarisation_uC_per_cm2": {"r²SCAN+rVV10": 75.7, "r²SCAN": 75.9, "PBEsol": 78.7, "LDA": 78.8}, "steepest_slope_as_a_field_there_and_back_MV_per_cm": {"r²SCAN+rVV10": [9.6, 7.6], "r²SCAN": [11.2, 9.0], "PBEsol": [11.7, 8.8], "LDA": [11.4, 9.3]}, "reversed_state's_energy_meV_per_formula_unit": {"r²SCAN+rVV10": 8.9, "r²SCAN": 9.9, "PBEsol": 10.2, "LDA": 9.5}, "r²SCAN+rVV10": {"anions'_mean_travel_against_the_cations_A": 1.131, "effective_charge_of_an_anion_over_that_travel_e": -2.02, "images": {"charge_switched_uC_per_cm2": [0.0, 5.2, 12.1, 20.9, 32.7, 46.0, 60.1, 90.9, 111.7, 126.8, 137.9, 145.5, 151.4], "energy_meV_per_formula_unit": [0.0, 3.4, 12.5, 25.2, 38.6, 46.8, 48.9, 47.7, 43.3, 32.1, 19.8, 11.7, 8.9], "largest_force_left_eV_per_A": 0.03}}, "top": {"r²SCAN+rVV10": {"a_A": 3.446, "c_A": 4.5, "c_over_a": 1.306, "mean_u": 0.4781, "least_and_most_buckling_of_a_column_A": [0.04, 0.14], "volume_per_cation_site_A3": 23.14, "by_element": {"Zn": {"coordination": 4.2, "bond_A": 2.015, "bader_charge_e": 1.3}, "Na": {"coordination": 4.7, "bond_A": 2.214, "bader_charge_e": 0.85}, "Sc": {"coordination": 4.7, "bond_A": 2.04, "bader_charge_e": 2.04}, "O": {"coordination": 4.2, "bond_A": 2.028, "bader_charge_e": -1.32}}}, "gap_eV": {"r²SCAN+rVV10": 1.54, "HSE06": 2.76}}}}, "lowest_free_path_found": {"search": "PET-MAD relaxed 10 paths, towards 1 reversed state. The one that was kept, by its r²SCAN+rVV10 top, began as the route by the layered hexagonal structure, taken as a moving front. It has 1 high summit in PET-MAD, of which r²SCAN+rVV10 refined 1.", "barrier_meV_per_formula_unit": {"r²SCAN+rVV10": 45.7, "r²SCAN": 57.3, "HSE06": 69.7}, "note": "Its columns are in step at its top, as at a saddle of uniform reversal, though a single atom can lead the motion there. That top is lower than the bands above found.", "r²SCAN+rVV10": {"barrier_eV_per_cell": 2.19, "columns_at_the_top": {"under a fifth of the way": 0, "on their way": 24, "over four fifths of the way": 0}}, "top": {"r²SCAN+rVV10": {"a_A": 3.459, "c_A": 4.449, "c_over_a": 1.286, "mean_u": 0.502, "least_and_most_buckling_of_a_column_A": [-0.12, 0.03], "volume_per_cation_site_A3": 23.05, "by_element": {"Zn": {"coordination": 4.4, "bond_A": 2.026, "bader_charge_e": 1.3}, "Na": {"coordination": 4.8, "bond_A": 2.219, "bader_charge_e": 0.85}, "Sc": {"coordination": 4.9, "bond_A": 2.045, "bader_charge_e": 2.05}, "O": {"coordination": 4.4, "bond_A": 2.039, "bader_charge_e": -1.33}}}, "gap_eV": {"r²SCAN+rVV10": 1.5, "HSE06": 2.73}}}, "changes": {"from": "ZnO, stress-free", "the barrier to uniform reversal by the layered hexagonal structure, in meV per formula unit": {"r²SCAN+rVV10": -58.9, "r²SCAN": -59.0, "PBEsol": -57.6, "LDA": -64.2, "HSE06": -60.2, "methods_agree_on_the_sign": "yes"}, "the barrier on the lowest free path found, in meV per formula unit": {"r²SCAN+rVV10": -21.2, "r²SCAN": -4.6, "HSE06": 14.0, "methods_agree_on_the_sign": "no among these, but there is no value in PBEsol and LDA", "note": "The two paths differ in kind, as only one has its rows in step at its top."}, "the polarisation that reverses by the layered hexagonal structure, in μC/cm²": {"r²SCAN+rVV10": -9.7, "r²SCAN": -9.0, "PBEsol": -6.9, "LDA": -9.5, "methods_agree_on_the_sign": "yes"}}, "r²SCAN+rVV10_structure_at_the_top_by_the_layered_hexagonal_structure": {"cell_A": [[10.338, 0.0, 0.0], [0.0, 11.938, 0.0], [0.0, 0.0, 9.0]], "fractional_positions": {"Zn": "0.0040 0.9998 0.9775; 0.1678 0.2441 0.9769; 0.0014 0.1635 0.2288; 0.1640 0.4109 0.2195; 0.9955 0.9982 0.4769; 0.1614 0.2485 0.4781; 0.9987 0.1650 0.7264; 0.1621 0.4089 0.7352; 0.0048 0.5013 0.9728; 0.1635 0.7561 0.9610; 0.0025 0.6693 0.2278; 0.1672 0.9217 0.2345; 0.9972 0.4997 0.4837; 0.1607 0.7517 0.4938; 0.9981 0.6650 0.7292; 0.1657 0.9234 0.7203; 0.3308 0.0022 0.9771; 0.4960 0.2514 0.9696; 0.3344 0.1676 0.2352; 0.5010 0.4117 0.2236; 0.5052 0.2494 0.4858; 0.3329 0.1635 0.7192; 0.3325 0.4972 0.9740; 0.4966 0.7516 0.9589; 0.4994 0.9230 0.2243; 0.5041 0.7520 0.4963; 0.5013 0.9239 0.7304; 0.8361 0.2456 0.9731; 0.6628 0.1637 0.2175; 0.6681 0.9992 0.4752; 0.8304 0.2449 0.4820; 0.6669 0.1623 0.7374; 0.8382 0.4130 0.7352; 0.6642 0.4986 0.9611; 0.8417 0.7512 0.9734; 0.8332 0.9217 0.2195; 0.6694 0.5001 0.4965; 0.8367 0.7537 0.4819; 0.6759 0.6720 0.7353; 0.8336 0.9195 0.7352", "Na": "0.3353 0.0027 0.4749; 0.5046 0.4136 0.7332; 0.3320 0.6705 0.7297; 0.6658 0.0005 0.9766", "Sc": "0.3283 0.6713 0.2183; 0.3300 0.4942 0.4838; 0.8348 0.4135 0.2212; 0.6681 0.6699 0.2217", "O": "0.0001 0.0017 0.2165; 0.1640 0.2481 0.2134; 0.9971 0.1666 0.4671; 0.1573 0.4155 0.4564; 0.9974 0.0027 0.7150; 0.1628 0.2475 0.7189; 0.9998 0.1666 0.9655; 0.1674 0.4153 0.9741; 0.0008 0.5015 0.2148; 0.1630 0.7537 0.2112; 0.9985 0.6626 0.4636; 0.1525 0.9097 0.4644; 0.0000 0.4978 0.7200; 0.1502 0.7580 0.7219; 0.0020 0.6635 0.9704; 0.1659 0.9180 0.9678; 0.3313 0.0035 0.2104; 0.4993 0.2497 0.2152; 0.3322 0.1883 0.4667; 0.5064 0.4211 0.4577; 0.3325 0.9992 0.7248; 0.5019 0.2350 0.7174; 0.3326 0.1692 0.9652; 0.4980 0.4217 0.9816; 0.3296 0.5004 0.2260; 0.4992 0.7494 0.2120; 0.3325 0.6660 0.4564; 0.5130 0.9071 0.4586; 0.3171 0.4912 0.7000; 0.5182 0.7552 0.7219; 0.3303 0.6628 0.9836; 0.4856 0.9095 0.9715; 0.6681 0.0003 0.2236; 0.8362 0.2480 0.2170; 0.6679 0.1680 0.4593; 0.8324 0.4158 0.4559; 0.6705 0.0002 0.7074; 0.8334 0.2517 0.7163; 0.6671 0.1841 0.9715; 0.8363 0.4174 0.9794; 0.6681 0.5005 0.2123; 0.8367 0.7506 0.2175; 0.6693 0.6636 0.4546; 0.8340 0.9144 0.4618; 0.6873 0.5093 0.7244; 0.8374 0.7516 0.7156; 0.6699 0.6670 0.9802; 0.8483 0.9099 0.9686"}}, "notes_on_the_results": {"doubts": ["In PBEsol and LDA no saddle was found near the free path's top, so it has no value there."]}, "run_times": ["one route's r²SCAN+rVV10 relaxations and elastic bands in our DFT code, with starts and steps from PET-MAD (96 atoms): 675 s on 8 vCPUs (AMD EPYC 9755).", "a search for paths with PET-MAD, and its r²SCAN+rVV10 saddles in our DFT code, 2 runs (96 atoms): 2,279 to 4,237 s each on 16 vCPUs (AMD EPYC 9755, Intel Xeon 6975P-C).", "r²SCAN+rVV10 single points in our DFT code, with a search for lower electronic states and Bader charges (96 atoms): 882 s on 8 vCPUs (AMD EPYC 9755).", "the phases, bands and saddle relaxed again in r²SCAN, in our DFT code, with steps from PET-MAD (96 atoms): 751 s on 8 vCPUs (AMD EPYC 9755).", "r²SCAN single points in our DFT code, with a search for lower electronic states (96 atoms): 432 s on 8 vCPUs (AMD EPYC 9755).", "the phases, bands and saddle relaxed again in PBEsol, in our DFT code, with steps from PET-MAD (96 atoms): 1,056 s on 8 vCPUs (AMD EPYC 9755).", "PBEsol single points in our DFT code, with a search for lower electronic states (96 atoms): 93 s on 8 vCPUs (AMD EPYC 9755).", "the phases, bands and saddle relaxed again in LDA, in our DFT code, with steps from PET-MAD (96 atoms): 476 s on 8 vCPUs (AMD EPYC 9755).", "LDA single points in our DFT code, with a search for lower electronic states (96 atoms): 84 s on 8 vCPUs (AMD EPYC 9755).", "HSE06 single points in our DFT code, with a search for lower electronic states (96 atoms): 45 s on one H100.", "r²SCAN+rVV10 single points in our DFT code, with a search for lower electronic states and Berry phases (96 atoms): 596 s on 8 vCPUs (AMD EPYC 9755).", "r²SCAN single points in our DFT code, with a search for lower electronic states and Berry phases (96 atoms): 753 s on 8 vCPUs (AMD EPYC 9755).", "PBEsol single points in our DFT code, with a search for lower electronic states and Berry phases (96 atoms): 183 s on 8 vCPUs (AMD EPYC 9755).", "LDA single points in our DFT code, with a search for lower electronic states and Berry phases (96 atoms): 167 s on 8 vCPUs (AMD EPYC 9755)."]}